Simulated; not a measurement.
{"formula": "DyFe2Si2", "space_group": "I4/mmm", "property": "magnetic moments under pressure", "method": {"name": "r²SCAN, from cells of slightly less and more volume with the shape and atoms relaxed, at 0 K", "program": "our DFT code", "known_error": "In our tests of r²SCAN on three strongly magnetic metals, the net moment's fall with pressure was within 12% of the measured one in two of them, but three times too small in YFe₂, and in 29 crystals whose d ln m/d ln V was 1 or more, another meta-GGA found no magnetic order in half, and typically differed by a factor of two in the rest; none of those tests used our PAW files with 4f in the core."}, "notes": ["The remaining notes are on the crystal's structure and ground state.", "Dy is calculated as trivalent, with its 4f electrons held in the core, so their moment and levels are left out. Its PAW file is pslibrary's, regenerated with an added f projector that was set by agreement with VASP.", "r²SCAN can give a metal moments that are too large, or that the real one lacks, and can choose the wrong order."], "structure": {"cell": {"a": 3.855, "c": 10.438}, "sites": [["Dy", "2a", 0, 0, 0], ["Fe", "4d", 0, 0.5, 0.25], ["Si", "4e", 0, 0, 0.3859]], "relaxed_in": "r²SCAN", "starting_structure": "a calculated one from the Materials Project"}, "values": {"log_moment_slope_with_log_volume": 0.71, "hydrostatic_bulk_modulus_GPa": 129}, "ground_state": {"method": "r²SCAN", "program": "our DFT code", "energy_above_hull_meV_per_atom": 0, "magnetic_order_without_4f_moments": "ferromagnetic"}, "notes_on_the_results": {"notes": ["With 2% less and more volume (steps of 0.02 in ln V), and the shape and atoms relaxed, in the same magnetic order, the pressure changes by +2.68 and −2.47 GPa, which is a bulk modulus of 129 GPa. Each 1% of volume changes a by 0.35% and c by 0.31%.", "The integral of the spin density's size, which is 1.18 μB per atom, changes by −1.44% when squeezed and by +1.39% when stretched, so d ln m/d ln V is 0.71. The net moment changes by −0.052 and +0.047 μB per formula unit."]}, "run_times": {"this_property": ["Our DFT code, r²SCAN relaxation in a fixed cell, 5 runs (5 atoms, 1,125 k-points, spin-polarised): from 10 s (1 step) to 13 s (3 steps) on 16 vCPUs (AMD EPYC), summing to 57 s."]}}